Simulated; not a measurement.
{"formula": "Ba3AgAu", "space_group": "P-1", "property": "Bader charges", "method": {"name": "r²SCAN, with Bader's analysis of the density", "program": "our DFT code", "known_error": "In our tests on over 100 crystals, our DFT code's and VASP's mean charges of an element differed by 0.01 e in the median, and by about 0.3 e at most, in perchlorates, where our DFT code's match a calculation with all the electrons."}, "notes": ["Sites are numbered by element in the order of the structure's list, and are given only where an element's atoms differ by 0.05 e or more.", "A Bader charge is not an oxidation state: in a salt it's usually smaller, and in an alloy it also counts how the atoms share the space.", "Our own script averages the atoms' charges, and gives any maximum of the density on a bond between two like atoms of a non-metal or metalloid to those atoms.", "Electrons between the atoms, as in an electride, count as an atom's unless the density has a maximum there.", "The values leave out spin–orbit coupling."], "caution": "The crystal's structure or ground state is in some doubt; see the notes after the results.", "structure": {"cell": {"a": 6.764, "b": 8.295, "c": 8.284, "alpha": 97.76, "beta": 105.68, "gamma": 106.83}, "sites": [["Ba", "2i", -0.0695, 0.4449, 0.2148], ["Ba", "2i", 0.259, 0.116, 0.893], ["Ba", "2i", 0.4294, 0.2108, 0.4621], ["Ag", "2i", 0.0677, 0.8413, 0.4878], ["Au", "2i", 0.2377, 0.8353, 0.1685]], "relaxed_in": "r²SCAN", "starting_structure": "a calculated one from the Alexandria database"}, "values": {"mean_charges_e": {"Ba": 0.94, "Ag": -1.19, "Au": -1.63}, "charges_of_unlike_sites_e": {"Ba1": 0.93, "Ba2": 1.03, "Ba3": 0.85}, "mean_basin_volumes_Å3": {"Ba": 40.5, "Ag": 40.0, "Au": 46.9}}, "ground_state": {"method": "r²SCAN", "program": "our DFT code", "energy_above_hull_meV_per_atom": 27, "magnetic_order": "none"}, "notes_on_the_results": {"notes": ["The remaining notes are on the crystal's structure and ground state.", "The crystal's relaxation moved far from the starting structure."]}, "run_times": {"this_property": ["Our DFT code, r²SCAN single point with Bader charges (10 atoms, 240 k-points): 35 s on 16 vCPUs (AMD EPYC)."]}}